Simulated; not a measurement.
{"formula": "TlNiCl3", "space_group": "P6_3/mmc", "property": "band gap", "method": {"name": "HSE06, without phonons or spin–orbit coupling, but for the values that name the coupling", "program": "dft", "known_error": "In our tests on 44 magnetic insulators of 3d metals, HSE06 missed the measured gap, mostly an edge of absorption, by 0.7 eV on average, and was usually too wide."}, "notes": ["Whether the gap is direct is judged in the zone of the magnetic cell, which is twice as large as the crystal's primitive cell and folds its bands.", "Excitations within a partly filled d shell can absorb light far below this gap.", "That is with the moments along c, and is only an estimate, since a magnet's band edges may be other states in the two methods.", "The remaining notes are on the crystal's structure and ground state.", "r²SCAN+U can choose the wrong magnetic order, or give one to a crystal that really has none."], "values": {"band_gap_eV": 4.2, "gap_type": "indirect", "least_direct_gap_eV": 4.29, "band_gap_with_spin_orbit_eV": 4.17, "sizes_of_the_largest_moments_within_atomic_spheres_μB": {"Ni": 1.68}}, "structure": {"cell": {"a": 6.886, "c": 5.883}, "sites": [["Tl", "2c", "1/3", "2/3", 0.25], ["Ni", "2a", 0, 0, 0], ["Cl", "6h", 0.84, 0.68, 0.25]], "relaxed_in": "r²SCAN+U (U = 2.4 eV on Ni)", "starting_structure": "a calculated one from the Materials Project"}, "ground_state": {"method": "r²SCAN+U", "program": "dft", "energy_above_hull_meV_per_atom": 0, "band_gap_eV": 3.22, "band_gap_with_spin_orbit_eV": 3.19, "magnetic_order": "antiferromagnetic"}, "notes_on_the_results": {"notes": ["The gap with spin–orbit coupling is HSE06's, less the 0.03 eV that the coupling takes from the gap in r²SCAN+U on this structure."]}, "run_times": {"this_property": ["HSE06 single point with band energies (20 atoms, 18 k-points, bands at 9 k-points, spin-polarised): 85 s on 16 vCPUs (Intel Xeon)."]}}